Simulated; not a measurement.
{"formula": "NiNpMoO6", "space_group": "P-31c", "property": "effective masses", "method": {"name": "r²SCAN+U without spin–orbit coupling or phonons, as the bare bands' conductivity masses, averaged over each edge's carriers at 300 K", "program": "The DFT code and BoltzTraP2 26.3.1", "known_error": "We have no test on magnets or on bands as narrow as its electrons', whose masses depend strongly on the functional and the U, and whose real carriers often hop as small polarons."}, "notes": ["A carrier's mass is the harmonic mean over directions.", "The distance to the next band is the least at one k-point, among the states within 0.1 eV of the edge.", "A density-of-states mass is that of one band with both spins which would hold as many carriers.", "The moments are held in their order, which a real crystal may have lost at 300 K. Another order, even of nearly the same energy, can halve or double a heavy mass.", "These masses can depend strongly on the U, and with the same U two codes differed by a quarter in one of our tests. Real carriers in such a crystal may hop as small polarons, which are left out.", "In reality an actinide's 5f bands are much changed by spin–orbit coupling and by correlation, which are left out, so the figures for any edge that is made of them are only a rough guide.", "Coordinates of k are in the reciprocal axes of the conventional cell.", "The remaining notes are on the crystal's structure and ground state.", "A partly filled 5f shell has several states in r²SCAN, and a calculation can end in one that is up to 0.1 eV per atom above the lowest, with another gap and another ranking of the magnetic orders.", "The ground state's moments on neptunium are the spins alone, without the orbital moments that spin–orbit coupling brings. The real moments on neptunium, and their order, may be quite different, or they may vanish.", "r²SCAN puts the filled 5f levels of neptunium too high and the empty ones too low, so the real gap may be much wider than r²SCAN's, as it was by 1.5 to 2 eV in our tests of three dioxides.", "r²SCAN+U can choose the wrong magnetic order, or give one to a crystal that really has none."], "structure": {"cell": {"a": 5.14, "c": 9.142}, "sites": [["Ni", "2c", "1/3", "2/3", 0.25], ["Np", "2d", "2/3", "1/3", 0.25], ["Mo", "2b", 0, 0, 0], ["O", "12i", -0.003, 0.3224, 0.6271]], "relaxed_in": "r²SCAN+U (U = 2.4 eV on Ni and 2.7 eV on Mo)", "starting_structure": "a calculated one from the Alexandria database"}, "values": {"electron_mass_mₑ": 3.3, "electron_masses_by_direction_mₑ": {"in the ab plane": 4.1, "along c": 2.4}, "electron_density_of_states_mass_mₑ": 3.8, "effective_density_of_conduction_states_at_300_K_per_cm3": 1.8e+20, "conduction_bottom_at": "near k = (0.33, 0.33, 0.41)", "distance_to_the_next_conduction_band_of_its_spin_eV": 0.22, "distance_to_the_conduction_bottom_of_the_other_spin_eV": 0.57, "hole_mass_mₑ": 2.2, "hole_masses_by_direction_mₑ": {"in the ab plane": 3.4, "along c": 1.3}, "hole_density_of_states_mass_mₑ": 3.3, "effective_density_of_valence_states_at_300_K_per_cm3": 1.5e+20, "valence_top_at": "M", "distance_to_the_next_valence_band_of_its_spin_eV": 0.01, "distance_to_the_valence_top_of_the_other_spin_eV": 0.91}, "ground_state": {"method": "r²SCAN+U", "program": "dft", "energy_above_hull_meV_per_atom": 125, "magnetic_order": "ferrimagnetic"}, "run_times": {"this_property": ["r²SCAN+U single point with band energies, 6 runs (18 atoms, 256 k-points, spin-polarised): from 10 s (bands at 1 k-point) to 82 s (bands at 320 k-points) on 16 vCPUs, summing to 5.3 min.", "BoltzTraP2, band interpolation and Boltzmann transport (18 atoms, 8 bands, 336 irreducible k-points): 6 s on 4 vCPUs (AMD EPYC).", "Together these used 85 vCPU-minutes."]}}